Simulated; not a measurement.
{"formula": "CuS2", "space_group": "Pnnm", "property": "plasma frequency and Fermi velocity", "method": {"name": "r²SCAN", "program": "The DFT code and BoltzTraP2 26.3.1", "known_error": "In our tests on 28 metals, its plasma frequencies missed the measured ones by 13% in the median and were mostly too high, most of all in the magnets Fe and FeSn, at 1.7 and 2.6 times the measured."}, "notes": ["BoltzTraP2 interpolated the bands from 350 irreducible k-points. The sums over the Fermi surface are at 300 K, without spin–orbit coupling. The plasma frequency is Drude's, unscreened. All electrons are taken to have one mean free path λ, which isn't calculated. Correlations that make electrons heavier are left out."], "structure": {"cell": {"a": 4.719, "b": 5.79, "c": 3.594}, "sites": [["Cu", "2a", 0, 0, 0], ["S", "4g", 0.1716, 0.3949, 0]], "relaxed_in": "r²SCAN", "starting_structure": "a calculated one from the Materials Project"}, "values": {"plasma_frequency_eV": 4.99, "rms_fermi_velocity_1e5_m_per_s": 6.1, "resistivity_times_mean_free_path_1e-16_ohm_m2": 12.3, "lowest_plasma_frequency_eV": 4.42, "highest_plasma_frequency_eV": 5.67, "resistivity_times_mean_free_path_along_best_axis_1e-16_ohm_m2": 9.78, "resistivity_times_mean_free_path_along_worst_axis_1e-16_ohm_m2": 15.0}, "ground_state": {"method": "r²SCAN", "program": "dft", "energy_above_hull_meV_per_atom": 7, "magnetic_order": "none"}, "notes_on_the_results": {"notes": ["The plasma frequency is 5.67 eV along a, 4.81 along c and 4.42 along b, with a root mean square of 4.99.", "The resistivity times λ is 9.78 × 10⁻¹⁶ Ω m² along a, 13.3 along c and 15.0 along b, with a harmonic mean of 12.3."]}, "run_times": {"this_property": ["r²SCAN single point with band energies (6 atoms, 480 k-points, bands at 140 k-points): 19 s on 4 vCPUs (Intel Xeon).", "r²SCAN single point with band energies, 2 runs (6 atoms, 480 k-points): 5 s (bands at 350 k-points) and 5 s (bands at 320 k-points) on 16 vCPUs.", "BoltzTraP2, band interpolation and Boltzmann transport, 2 runs (6 atoms, 3 bands): 5 s (350 irreducible k-points) and 6 s (140 irreducible k-points) on 4 vCPUs (AMD EPYC).", "Together these used 4.7 vCPU-minutes."]}}